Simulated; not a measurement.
{"formula": "Y2PtAg", "space_group": "Pmc2_1", "property": "orbital make-up of the electronic states", "method": {"name": "r²SCAN, with Löwdin's projections of the states", "program": "our DFT code", "known_error": "In our tests on 61 crystals, our DFT code and VASP agreed within 0.05 eV on a centre and 1 point on a share nine times in ten, but another choice of orbitals often changes a share by 10 to 60% of itself, and typically moves a centre by 0.1 eV, or by 0.3 for an early metal's d and 0.7 for a metal's p."}, "notes": ["Our DFT code projects the states on free atoms' orbitals, made orthogonal by Löwdin's method, and our own script averages over energy, so counts and shares are approximate.", "A shell's centre is the mean energy of the middle 80% of its filled states, over all its element's atoms, and its marks are the means around their 10% and 90% points. Its count includes its share of the bonds, so a formally empty shell has one too.", "Energies are from the Fermi level, and states are counted down to −12 eV, or −17 for Y 4d. A shell may have gaps between its marks, so its centre is a mean and needn't be a level. Weight in a distant band can pull a mark far out, and the centre too.", "Densities of states are of both spins, and are converged to about 5%, except beside narrow peaks and in dips. Those at the Fermi level are averaged over about 0.1 eV, so beside a steep edge they take in its tail.", "The rest of the states lies in shells that aren't named, such as most elements' outer s, or in no orbital, as between the atoms. Most metals' empty p shells aren't projected on, so their neighbours' counts and shares take in part of that weight.", "The d shell of Y is wide enough to take in part of the neighbours' states, so its weight in the filled states and at the Fermi level can be too high.", "These states are calculated without spin–orbit coupling, which would split Pt 5d."], "values": {"filled_shells": {"Y 4d": {"electrons_per_atom": 2.0, "centre_eV": -2.26, "lower_mark_eV": -5.2, "upper_mark_eV": -0.3}, "Pt 5d": {"electrons_per_atom": 9.0, "centre_eV": -3.39, "lower_mark_eV": -4.4, "upper_mark_eV": -2.6}, "Ag 4d": {"electrons_per_atom": 9.7, "centre_eV": -5.65, "lower_mark_eV": -5.9, "upper_mark_eV": -4.6}}, "states_at_the_fermi_level_per_eV_per_atom": 0.59, "mean_states_per_eV_per_atom_in_ranges_from_the_fermi_level": {"−1.5 to 0 eV": 0.48, "−0.3 to 0 eV": 0.56, "0 to 0.3 eV": 0.67, "0 to 1.5 eV": 0.81}, "shares_at_the_fermi_level_percent": {"Y 4d": 68, "Pt 5d": 5, "Ag 4d": 1, "the rest": 26}, "states_at_the_fermi_level_per_eV_per_atom_of_its_element": {"Y 4d": 0.8, "Pt 5d": 0.11, "Ag 4d": 0.034}}, "structure": {"cell": {"a": 4.64, "b": 5.613, "c": 7.125}, "sites": [["Y", "2a", 0, 0.1216, 0], ["Y", "2b", 0.5, 0.4079, 0.3708], ["Pt", "2a", 0, 0.3905, 0.6443], ["Ag", "2b", 0.5, 0.0917, 0.718]], "relaxed_in": "r²SCAN", "starting_structure": "a calculated one, made by putting other elements into a structure from the Materials Project or the Crystallography Open Database and relaxing it with the learned potential PET-OMat"}, "ground_state": {"method": "r²SCAN", "program": "our DFT code", "energy_above_hull_meV_per_atom": 11, "magnetic_order": "none"}, "notes_on_the_results": {"notes": ["Within 1.5 eV of the Fermi level the density of states, per eV and atom and averaged over about 0.1 eV, is highest (1.28) at the upper end of that range. Within 1.5 eV of the Fermi level it is lowest (0.23) at the lower end of that range.", "The remaining notes are on the crystal's structure and ground state.", "The crystal lies 11 meV per atom above another structure of this formula, one built by analogy with a form of Nd₂PtAg, in space group P2_1/m."]}, "run_times": {"this_property": ["Our DFT code, r²SCAN single point with density of states (8 atoms, 280 k-points, 1,512-point k-mesh for the density of states): 43 s on 16 vCPUs (AMD EPYC)."]}}